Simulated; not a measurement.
{"series": "Adatoms on Co(0001) with Ge in a quarter of its top layer", "what_changes": "the adatom", "about": "These values are gathered from the members' own records, and the series may have further members that aren't given here. A pair of members is compared in the methods that have both. The methods disagree on it if two put it in opposite orders, each by more than any stated margin, and it's otherwise too close to tell if one is within that margin. Signs are counted likewise. A percentage is null where the mean size is within the margin. Agreement between methods doesn't show that they're right.", "quantities": [{"quantity": "barrier for hopping, in the easiest direction, in eV", "methods_and_checks": ["Plane-wave PAW in the DFT code. Sites and paths were searched on a learned potential that was corrected to each member's first method, and were converged in every semilocal one, while any hybrid's values are single points. A barrier for hopping is the highest saddle on the lowest route that was found from the adatom's lowest site to a copy of it, less that site's energy. On flat faces, mostly of metals, r²SCAN+rVV10's barriers have a median error of 26% against 87 measurements, which misses our mark of 20%. No strained, capped, alloyed or partly covered metal was among them."], "members": [{"member": "Co", "note": "Its own record lists a doubt.", "RPBE": 0.395, "r²SCAN+rVV10": 0.333}, {"member": "Cu", "RPBE": 0.286, "r²SCAN+rVV10": 0.312}, {"member": "Mo", "note": "Its own record lists a doubt.", "RPBE": 0.459, "r²SCAN+rVV10": 0.334}, {"member": "Ru", "note": "Its own record lists a doubt.", "RPBE": 0.203, "r²SCAN+rVV10": 0.33}], "agreement": {"margin": 0.02, "r²SCAN+rVV10 against RPBE": {"on_each_member's_sign": {"agree": 4, "disagree": 0}, "on_each_pair's_order": {"agree": 2, "disagree": 0, "too_close_to_tell": 4}, "mean_difference": -0.0085, "mean_absolute_difference_as_percent_of_the_mean_size": 25.3, "mean_absolute_difference_in_changes_between_members_as_percent_of_their_mean_size": 96.2}}}, {"quantity": "barrier for exchange with a surface atom, in eV", "methods_and_checks": ["Plane-wave PAW in the DFT code. Sites and paths were searched on a learned potential that was corrected to each member's first method, and were converged in every semilocal one, while any hybrid's values are single points. In an exchange the adatom takes a surface atom's place, and that atom becomes the adatom. On flat faces, mostly of metals, r²SCAN+rVV10's barriers have a median error of 26% against 87 measurements, which misses our mark of 20%. No strained, capped, alloyed or partly covered metal was among them."], "members": [{"member": "Co", "note": "Its own record lists a doubt.", "RPBE": 0.918, "r²SCAN+rVV10": 0.828}, {"member": "Mo", "note": "Its own record lists a doubt.", "RPBE": 0.679, "r²SCAN+rVV10": 0.504}, {"member": "Ru", "note": "Its own record lists a doubt.", "RPBE": 0.617, "r²SCAN+rVV10": 0.657}], "agreement": {"margin": 0.02, "r²SCAN+rVV10 against RPBE": {"on_each_member's_sign": {"agree": 3, "disagree": 0}, "on_each_pair's_order": {"agree": 2, "disagree": 1}, "mean_difference": -0.075, "mean_absolute_difference_as_percent_of_the_mean_size": 13.8, "mean_absolute_difference_in_changes_between_members_as_percent_of_their_mean_size": 71.4}}}, {"quantity": "adsorption energy, in eV", "methods_and_checks": ["Plane-wave PAW in the DFT code. Sites and paths were searched on a learned potential that was corrected to each member's first method, and were converged in every semilocal one, while any hybrid's values are single points. An adsorption energy is from the clean slab and the free atom, and is negative where the atom binds. Against 26 measured adsorption energies of metal atoms, nearly all on metals, r²SCAN+rVV10's median error is 26% (0.53 eV; always guessing the measured median gives 15%), and it binds too strongly in 21. That misses our mark of 10%."], "members": [{"member": "Co", "note": "Its own record lists a doubt.", "RPBE": -2.971, "r²SCAN+rVV10": -3.155}, {"member": "Cu", "RPBE": -2.275, "r²SCAN+rVV10": -2.888}, {"member": "Mo", "note": "Its own record lists a doubt.", "RPBE": -2.847, "r²SCAN+rVV10": -2.521}, {"member": "Ru", "note": "Its own record lists a doubt.", "RPBE": -3.695, "r²SCAN+rVV10": -4.168}], "agreement": {"margin": 0.02, "r²SCAN+rVV10 against RPBE": {"on_each_member's_sign": {"agree": 4, "disagree": 0}, "on_each_pair's_order": {"agree": 5, "disagree": 1}, "mean_difference": -0.236, "mean_absolute_difference_as_percent_of_the_mean_size": 13.5, "mean_absolute_difference_in_changes_between_members_as_percent_of_their_mean_size": 70.8}}}]}